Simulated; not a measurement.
{"formula": "InSbS", "space_group": "Cm", "property": "lattice thermal conductivity", "of": {"temperature_K": 600}, "method": {"name": "the phonons' Boltzmann equation with three-phonon, four-phonon and isotope scattering, and wave-like tunnelling between branches, on forces from r²SCAN+rVV10", "program": "The DFT code, phono3py 4.13 and FourPhonon 1.3, with our own scripts for the force constants", "known_error": "In our test of r²SCAN+rVV10 near 300 K on 14 crystals of layers or chains, and none of molecules, it was typically a factor of 1.4 from the measured value, and mostly too high."}, "notes": ["The crystal is taken as perfectly ordered, and any mixing of its elements on one kind of site, as in a solid solution, would usually lower the conductivity, and greatly if their masses differ widely.", "The conductivity is a mean over directions, for the perfect lattice as it is at 0 K, whether or not that survives to this temperature.", "The force constants were fitted to the forces in 244 randomly displaced supercells, with Born charges found by perturbation theory with r²SCAN.", "Across weak bonds the value is the least sure: in three layered crystals, other random supercells moved it by 11 to 24%, and the ratio of the best direction to the worst by up to 37%.", "The strongest bonds set the cubic forces' share, which says little of a loosely held atom.", "The carriers' medians are weighted by the heat that each mode carries, and that of the free path needn't be the product of the other two. These medians follow whichever modes still carry the heat, so more scattering can raise them.", "The carriers' speed along a direction is only its part that way, and the figures that name no direction are of the mean.", "Branches are counted from the lowest at each wavevector.", "The phonons' mesh has 2,090 wavevectors, and a listed mode's share of the heat is that of all its equivalent wavevectors together. The modes nearest Γ also stand for the longer waves that the mesh misses, so their shares, and those of the lowest frequencies, depend on the mesh. The four-phonon rates are sampled at random, so the lifetime and share of a mode that is scattered mostly that way can be far off.", "Tunnelling between branches is in the conductivity, and is left out of the shares of the heat and of the medians.", "An element's sites are numbered in the order in which the structure lists them.", "Wavevectors q are in the reciprocal axes of the conventional cell.", "The values leave out spin–orbit coupling.", "The remaining notes are on the crystal's structure and ground state.", "Without spin–orbit coupling, a narrow gap in r²SCAN+rVV10 of a compound of Sb, Te, Hg or Tl can be too wide as well as too narrow."], "caution": "Some of these results are doubtful; see the notes after them.", "values": {"conductivity_W_per_m_K": 1.9, "conductivity_by_axis_W_per_m_K": {"a": 1.6, "b": 3.1, "c": 0.96}, "principal_conductivities_W_per_m_K": [0.89, 1.6, 3.1], "isotopically_pure_conductivity_W_per_m_K": 1.9, "conductivity_in_100_nm_grains_W_per_m_K": 1.3, "conductivity_by_axis_within_one_100_nm_grain_W_per_m_K": {"a": 1.1, "b": 2.2, "c": 0.65}, "frequency_below_which_heat_is_carried_in_100_nm_grains_cm-1": {"50%": 40, "90%": 80}, "percent_of_heat_by_the_lowest_three_branches_in_100_nm_grains": 64, "lattice_thermal_diffusivity_mm2_per_s": 1.3, "isochoric_heat_capacity_MJ_per_m3_K": 1.47, "heat_carriers": {"median_free_path_nm": 31, "median_speed_km_per_s": 1.8, "median_lifetime_ps": 16, "percent_of_heat_capacity_that_carries_half_the_heat": 0.94}, "heat_carriers_along_the_best_direction": {"median_speed_km_per_s": 1.6, "median_lifetime_ps": 12, "percent_of_heat_capacity_that_carries_half_the_heat": 0.93}, "heat_carriers_along_the_worst_direction": {"median_speed_km_per_s": 1.1, "median_lifetime_ps": 22, "percent_of_heat_capacity_that_carries_half_the_heat": 0.28}, "frequency_below_which_heat_is_carried_cm-1": {"50%": 32, "90%": 74}, "percent_of_heat_by_frequency_cm-1": {"0 to 10": 4, "10 to 20": 21, "20 to 30": 22, "30 to 40": 15, "40 to 50": 9, "50 to 60": 8, "60 to 70": 7, "70 to 80": 5, "80 to 90": 3, "over 90": 4}, "percent_of_heat_by_branch": {"1": 23, "2": 25, "3": 26, "4": 8, "5": 5, "6": 7, "7 to 18": 6}, "modes_that_carry_the_most_heat": [{"branch": 3, "at": "q = (0, 1/19, 0)", "equivalent_wavevectors": 2, "frequency_cm-1": 18, "speed_km_per_s": 4.0, "lifetime_ps": 89, "percent_of_heat": 3.1}, {"branch": 3, "at": "q = (1/5, 1/19, −1/11)", "equivalent_wavevectors": 4, "frequency_cm-1": 25, "speed_km_per_s": 3.5, "lifetime_ps": 49, "percent_of_heat": 2.6}, {"branch": 1, "at": "q = (0, 1/19, 0)", "equivalent_wavevectors": 2, "frequency_cm-1": 7, "speed_km_per_s": 1.9, "lifetime_ps": 250, "percent_of_heat": 2.1}, {"branch": 3, "at": "q = (0, 1/19, 1/11)", "equivalent_wavevectors": 4, "frequency_cm-1": 25, "speed_km_per_s": 4.0, "lifetime_ps": 27, "percent_of_heat": 1.7}, {"branch": 1, "at": "q = (1/5, 0, −1/11)", "equivalent_wavevectors": 2, "frequency_cm-1": 10, "speed_km_per_s": 1.8, "lifetime_ps": 170, "percent_of_heat": 1.6}, {"branch": 3, "at": "q = (1/5, 0, −1/11)", "equivalent_wavevectors": 2, "frequency_cm-1": 18, "speed_km_per_s": 3.3, "lifetime_ps": 48, "percent_of_heat": 1.5}, {"branch": 3, "at": "q = (1/5, 1/19, 0)", "equivalent_wavevectors": 4, "frequency_cm-1": 28, "speed_km_per_s": 3.6, "lifetime_ps": 26, "percent_of_heat": 1.5}, {"branch": 1, "at": "q = (0, 1/19, 1/11)", "equivalent_wavevectors": 4, "frequency_cm-1": 10, "speed_km_per_s": 1.9, "lifetime_ps": 92, "percent_of_heat": 1.3}], "heat_capacity_weighted_anharmonic_linewidth_percent_of_frequency": 4.5, "that_linewidth_without_four_phonon_scattering_percent": 1.8, "cubic_forces_at_classical_thermal_displacements_percent_of_harmonic": 26, "four_phonon_percent_of_heat_carrying_phonons_scattering": 19, "tunnelling_percent_of_conductivity": 4}, "structure": {"cell": {"a": 12.817, "b": 4.022, "c": 7.246, "beta": 116.95}, "sites": [["In", "2a", 0, 0, 0], ["In", "2a", 0.2284, 0, 0.6379], ["Sb", "2a", 0.2304, 0, 0.0294], ["Sb", "2a", 0.8893, 0, 0.2636], ["S", "2a", 0.4455, 0, 0.7499], ["S", "2a", 0.6428, 0, 0.4222]], "relaxed_in": "r²SCAN+rVV10", "starting_structure": "a calculated one from the Alexandria database"}, "ground_state": {"method": "r²SCAN+rVV10", "program": "dft", "energy_above_hull_meV_per_atom": 70, "magnetic_order": "none"}, "notes_on_the_results": {"notes": ["The direction of the lowest principal value lies 8° from the normal to a and b.", "The conductivity would be 27% higher without four-phonon scattering, and 2% lower in the relaxation-time approximation.", "Our own correction for the longest sound waves, which phono3py's mesh samples poorly, gives 11% of the conductivity.", "The grains' walls are taken to scatter every phonon. The conductivity in grains includes 0.07 W/(m K) of tunnelling, which was calculated again with the walls' scattering added to the modes' widths. The values by axis within one grain include tunnelling.", "Tunnelling isn't calculated again for the mean values without four-phonon scattering and with one isotope of each element, but is held at 0.07 W/(m K).", "By the fitted force constants, the lowest optical mode at Γ is 48 cm⁻¹, with 55% of its kinetic energy on In (28% on In1 and 27% on In2) and 38% on Sb (23% on Sb2 and 15% on Sb1); and the lowest mode of the waves that double the cell, at the zone-boundary point q = (1, 0, 0), is 25 cm⁻¹, with 46% of its kinetic energy on In (32% on In2 and 14% on In1), 41% on Sb (23% on Sb1 and 18% on Sb2) and 13% on S. Under 40 cm⁻¹ the fit can be off by tens of cm⁻¹, and can hide a weak instability. A mode can be low because its atoms are heavy, so these shares needn't show which atom is held most loosely.", "At 600 K its phonons are strongly damped. Heat then also shifts their frequencies, which is left out, and can change the value by a third or more.", "A separate calculation of its harmonic spectrum, by frozen waves, found no imaginary mode at its own wavevectors.", "The remaining notes are on the crystal's structure and ground state.", "The crystal lies 70 meV per atom above another structure of this formula, one from our own calculations in space group Pnma."]}, "run_times": {"this_property": ["Drawing of randomly displaced supercells: 1 s on 4 vCPUs (Intel Xeon).", "r²SCAN+rVV10 single point, 166 runs: from 5 s (30 atoms, 9 k-points) to 14 s (30 atoms, 12 k-points) on 16 vCPUs (AMD EPYC), summing to 24 min.", "r²SCAN+rVV10 single point, 82 runs: from 10 s (18 atoms, 12 k-points) to 21 s (18 atoms, 18 k-points) on 4 vCPUs (AMD EPYC), summing to 19 min.", "r²SCAN DFPT permittivity and Born charges with their ground state (6 atoms, 160 k-points, further k-points of its own for the field's response): 52 s on 16 vCPUs (AMD EPYC).", "phono3py and FourPhonon, phonon Boltzmann transport with three-phonon scattering and randomly sampled four-phonon processes, after a fit of force constants to given forces (6 atoms, 2,090 three-phonon q-points): 5.9 min on 16 vCPUs (AMD EPYC).", "Together these used 9.6 vCPU-hours."]}}